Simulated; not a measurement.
{"formula": "NaLi2PuBr6", "space_group": "R3", "property": "refractive index and optical absorption", "method": {"name": "r²SCAN+rVV10 by independent particles, moved to HSE06's gap, without excitons, local fields, phonons or spin–orbit coupling", "program": "dft", "known_error": "We have no test on magnets, and in our tests on 54 other crystals with direct gaps over 1.2 eV, it missed the refractive index measured below the gap by 3% on average."}, "notes": ["Spin–orbit coupling, which is left out, splits a partly filled f shell, and may change the gap and this spectrum markedly.", "The onsets share the error of HSE06's gap. We have no test on such magnets, and in our tests on four magnetic dioxides of actinides HSE06 missed the measured gap by 0.3 eV on average.", "Coordinates of k are in the reciprocal axes of the conventional cell.", "The remaining notes are on the crystal's structure and ground state.", "A partly filled 5f shell has several states in r²SCAN, and a calculation can end in one that is up to 0.1 eV per atom above the lowest, with another gap and another ranking of the magnetic orders.", "r²SCAN puts the filled 5f levels of plutonium too high and the empty ones too low, so the real gap may be much wider than r²SCAN's, as it was by 1.5 to 2 eV in our tests of three dioxides.", "With spin–orbit coupling a gap in r²SCAN+rVV10 is usually too narrow, so it needn't be nearer the real one than the gap without.", "r²SCAN+rVV10 can choose the wrong magnetic order, or give one to a crystal that really has none."], "caution": "Some of these results are doubtful; see the notes after them.", "structure": {"cell": {"a": 7.039, "c": 19.263}, "sites": [["Na", "3a", 0, 0, 0], ["Li", "3a", 0, 0, 0.1957], ["Li", "3a", 0, 0, 0.6996], ["Pu", "3a", 0, 0, 0.5067], ["Br", "9b", 0.0298, 0.3407, 0.7699], ["Br", "9b", 0.0396, 0.7008, 0.2701]], "relaxed_in": "r²SCAN+rVV10", "starting_structure": "a calculated one from the Alexandria database"}, "values": {"refractive_index_at_long_wavelengths": 1.75, "electronic_permittivity": 3.07, "refractive_index_at_589_nm": 1.78, "refractive_index_at_589_nm_by_polarisation": {"across c": 1.78, "along c": 1.77}, "birefringence_at_long_wavelengths": 0.012, "birefringence_at_589_nm": 0.013, "abbe_number": 42, "onset_of_direct_absorption_at_1_per_μm_eV": 5.24, "onset_above_band_gap_eV": 1.79, "onset_of_direct_absorption_at_10_per_μm_eV": 5.95, "direct_absorption_at_589_nm_per_μm": 0, "efficiency_of_an_ideal_solar_cell_0.5_μm_thick_by_direct_absorption_percent": 0.3}, "ground_state": {"method": "r²SCAN+rVV10", "program": "dft", "energy_above_hull_meV_per_atom": 28, "magnetic_order": "ferromagnetic", "kind_of_order_is_decided_in_this_method": false}, "notes_on_the_results": {"notes": ["Every transition is moved up by 2.37 eV, which makes the least direct gap 3.49 eV, as in HSE06. The band gap in HSE06 is 3.45 eV, and without phonons nothing is absorbed between the two.", "The transition across r²SCAN+rVV10's least direct gap, at the zone-boundary point k = (0, 0.5, 1), is forbidden or nearly so: its Kane energy 2|p|²/m is under 0.01 eV. No transition at that point up to 3.0 eV higher has a mean Kane energy of 1 eV.", "Direct absorption that is under 1 per μm, but can still matter in a thick piece, begins at the least direct gap of 3.49 eV.", "Some polarisation reaches 1 per μm at 3.77 eV, but from 3.82 to 5.23 eV none does, and only at 5.26 eV do they all. By axis, it is first reached at 5.24 eV across c and 3.78 eV along c. In between, the strongest absorption falls back to 0.00 per μm, at 4.59 eV.", "Up to 10 eV, the mean ε₂, smoothed by 0.1 eV, has peaks of 1.2 at 6.2 eV and 3.6 at 9.0 eV.", "The shift exceeds the gap that it corrects, so the strength of the absorption near the edge is uncertain. Where that absorption is strong, the index is uncertain too, even at long wavelengths. In a magnet one shift for all transitions is crude, and those within an ion's own shell, which colour many such crystals, are missing. Its magnetic order, with its orbitals, has less symmetry than the given structure, and so adds to any difference between polarisations. Domains, or warmth, would average that part out. With Pu, spin–orbit coupling could lower the edge by anything from almost nothing to about 1.2 eV, and no value from this spectrum is corrected for that. If p, d or f levels of Pu form a band edge, spin–orbit coupling mixes them, which can brighten a weak or forbidden transition, though not one that parity forbids, and can shrink the spread between polarisations. r²SCAN+rVV10 misplaces the f levels of Pu, so the transitions from or to them are unreliable.", "The order of its spins splits polarisations that the given structure makes alike, so the spread of the onsets is unsure, and the birefringence may owe something to that order.", "A weaker band lies below the main absorption, and the onset at 1 per μm may be either's.", "The remaining notes are on the crystal's structure and ground state.", "The ground state's moments on plutonium are the spins alone, without the orbital moments that spin–orbit coupling brings. The real moments on plutonium, and their order, may be quite different, or they may vanish.", "The magnetic order is undecided, since the lowest states are too close to rank with confidence.", "A distortion to a lower symmetry shifts atoms by up to 0.03 Å, which is averaged out in the structure that is given."]}, "run_times": {"this_property": ["HSE06 single point with band energies, 2 runs (10 atoms, 3×3×3 k-mesh, bands at 9 k-points, spin-polarised): 7.3 to 9.2 min each on 16 vCPUs (Intel Xeon).", "PBEsol+U single point, 3 runs (10 atoms, 12 k-points, spin-polarised): 28 to 63 s each on 4 vCPUs (Intel Xeon), summing to 2.5 min.", "PBEsol+U search for the lowest filling of the orbitals (10 atoms, 12 k-points, spin-polarised, light settings): 1.7 min on 4 vCPUs (Intel Xeon).", "r²SCAN+rVV10 single point with independent-particle optics, 2 runs (10 atoms, 168 k-points, spin-polarised): 8.0 min (1 k-point for the optics, 28 empty bands) and 11 min (62 empty bands, k·p interpolation between the k-points) on 16 vCPUs (Intel Xeon).", "Together these used 9.9 vCPU-hours."]}}